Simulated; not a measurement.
{"formula": "La2Te4SeS", "space_group": "Amm2", "property": "phonon spectrum", "method": {"name": "harmonic phonons by finite displacements in r²SCAN+rVV10", "program": "The DFT code for the forces and phonopy 4.13 for the interpolation, with our own scripts for the force constants and sums", "known_error": "In our tests on crystals that r²SCAN makes metals without moments, the entropy at 298 K was typically 2% from the measured one and at worst 13% too low (13 crystals), the highest optical frequency at Γ, without any longitudinal shift, typically 4% and at worst 14% (14), and the zone's boundary wasn't tested."}, "notes": ["The force constants are from frozen waves at 6 distinct wavevectors, on a superlattice that is at least 8 Å across. The softest waves were calculated again with more k-points.", "The electrons are smeared by 0.15 eV, which weakens any anomaly that comes from the Fermi surface.", "The sums over the modes are given whether or not the crystal survives to each temperature, and leave out anharmonicity, thermal expansion and the electrons' part.", "The k-points can move a metal's low modes far: in our tests a denser mesh raised one by half in one metal, and made a large imaginary one real in another.", "An instability that the Fermi surface causes between the calculated wavevectors could be missed, as could a weak one to a uniform strain.", "The Debye temperature is that of a Debye spectrum with the same mean frequency, and can lie far from the usual one, which rests on the sound waves.", "The dispersion's lines are in the reciprocal axes of the conventional cell, and run from Γ up to the wave that doubles the primitive cell. A point with * is interpolated, which is least sure for the lowest branches, and can make a real mode imaginary. On a superlattice under 10 Å across, a low mode with * can be off by half or more, as one was in our test of HfVGe.", "Wavevectors q are in the reciprocal axes of the conventional cell.", "The values leave out spin–orbit coupling."], "caution": "Some of these results are doubtful; see the notes after them.", "values": {"has_imaginary_modes": false, "highest_frequency_cm-1": 231, "optical_frequencies_at_gamma_cm-1": [33, 33, 58, 60, 68, 72, 74, 88, 89, 103, 141, 141, 142, 158, 160, 160, 162, 165, 166, 167, 229], "frequencies_at_zone_boundary_cm-1": {"q = (0, 0, 1)": [15, 16, 28, 28, 30, 56, 59, 61, 72, 74, 88, 89, 105, 141, 141, 141, 158, 159, 160, 162, 165, 166, 167, 231], "q = (1/2, 1/2, 1/2)": [59, 60, 66, 68, 73, 75, 79, 81, 91, 92, 95, 99, 99, 104, 125, 125, 137, 138, 139, 140, 163, 177, 180, 220], "q = (1/2, 0, 1)": [64, 66, 67, 78, 79, 86, 98, 99, 99, 100, 108, 109, 126, 128, 130, 131, 134, 136, 141, 154, 164, 171, 215, 219], "q = (0, 1/2, 1/2)": [65, 65, 68, 78, 83, 86, 98, 98, 99, 101, 106, 108, 127, 129, 130, 131, 136, 138, 144, 155, 164, 171, 215, 219], "q = (1/2, 0, 0)": [66, 66, 67, 77, 79, 86, 98, 98, 99, 101, 108, 109, 126, 128, 130, 131, 134, 136, 141, 154, 164, 171, 215, 219]}, "dispersion_cm-1": {"(ζ, 0, 0)": {"ζ = 0": [0, 0, 0, 33, 33, 58, 60, 68, 72, 74, 88, 89, 103, 141, 141, 142, 158, 160, 160, 162, 165, 166, 167, 229], "ζ = 1/8*": [17, 23, 39, 40, 49, 60, 65, 76, 77, 81, 87, 89, 105, 138, 140, 145, 154, 156, 159, 161, 165, 165, 173, 228], "ζ = 1/4*": [36, 44, 54, 62, 74, 74, 77, 82, 84, 85, 98, 99, 117, 130, 136, 143, 146, 150, 154, 157, 164, 167, 191, 224], "ζ = 3/8*": [54, 61, 67, 73, 80, 81, 85, 91, 92, 102, 112, 115, 123, 125, 126, 135, 137, 145, 145, 155, 164, 169, 208, 221], "ζ = 1/2": [66, 66, 67, 77, 79, 86, 98, 98, 99, 101, 108, 109, 126, 128, 130, 131, 134, 136, 141, 154, 164, 171, 215, 219]}, "(0, ζ, 0)": {"ζ = 0": [0, 0, 0, 33, 33, 58, 60, 68, 72, 74, 88, 89, 103, 141, 141, 142, 158, 160, 160, 162, 165, 166, 167, 229], "ζ = 1/4*": [37, 43, 53, 63, 72, 75, 78, 80, 84, 86, 99, 101, 119, 130, 137, 145, 147, 149, 153, 157, 164, 167, 191, 224], "ζ = 1/2*": [65, 65, 68, 78, 83, 86, 98, 98, 99, 100, 106, 108, 127, 129, 130, 131, 136, 138, 144, 155, 164, 171, 215, 219], "ζ = 3/4*": [44, 45, 51, 54, 72, 78, 79, 80, 85, 86, 98, 100, 119, 129, 137, 144, 146, 150, 153, 157, 164, 167, 191, 225], "ζ = 1": [15, 16, 28, 28, 30, 56, 59, 61, 72, 74, 88, 89, 105, 141, 141, 141, 158, 159, 160, 162, 165, 166, 167, 231]}, "(0, 0, ζ)": {"ζ = 0": [0, 0, 0, 33, 33, 58, 60, 68, 72, 74, 88, 89, 103, 141, 141, 142, 158, 160, 160, 162, 165, 166, 167, 229], "ζ = 1/4*": [5, 5, 10, 32, 33, 58, 60, 66, 72, 74, 88, 89, 103, 141, 141, 142, 158, 159, 160, 162, 165, 166, 167, 229], "ζ = 1/2*": [10, 10, 20, 31, 31, 58, 61, 63, 72, 74, 88, 89, 104, 141, 141, 141, 158, 159, 160, 162, 165, 166, 167, 230], "ζ = 3/4*": [14, 14, 27, 29, 29, 58, 59, 61, 72, 74, 88, 89, 105, 141, 141, 141, 158, 159, 160, 162, 165, 166, 167, 230], "ζ = 1": [15, 16, 28, 28, 30, 56, 59, 61, 72, 74, 88, 89, 105, 141, 141, 141, 158, 159, 160, 162, 165, 166, 167, 231]}}, "density_of_states": {"bin_width_cm-1": 20, "percent_of_modes": [0, 2, 6, 17, 19, 12, 15, 13, 9, 3, 3, 2]}, "mean_frequency_cm-1": 116, "mean_frequency_by_element_cm-1": {"La": 104, "Te": 98, "Se": 137, "S": 188}, "debye_temperature_of_the_mean_frequency_K": 222, "widest_gap_cm-1": 0, "zero_point_energy_meV_per_atom": 21.5, "vibrational_free_energy_meV_per_atom": {"50 K": 21, "100 K": 14, "200 K": -12, "298 K": -50, "600 K": -211, "1000 K": -485}, "vibrational_entropy_J_per_K_mol_atoms": {"50 K": 6.2, "100 K": 17.3, "200 K": 32.4, "298 K": 41.9, "600 K": 59.1, "1000 K": 71.8}, "isochoric_heat_capacity_J_per_K_mol_atoms": {"50 K": 11.6, "100 K": 19.6, "200 K": 23.4, "298 K": 24.2, "600 K": 24.8, "1000 K": 24.9}, "isochoric_specific_heat_at_298_K_J_per_g_K": 0.215, "mean_on_site_force_constant_N_per_m": {"La": 98, "Te": 81, "Se": 91, "S": 69}, "rms_displacement_along_one_axis_at_298_K_Å": {"La": 0.09, "Te": 0.098, "Se": 0.089, "S": 0.098}, "rms_displacement_along_one_axis_at_0_K_Å": {"La": 0.037, "Te": 0.039, "Se": 0.042, "S": 0.055}, "rms_displacement_by_axis_at_298_K_Å": {"La": {"a": 0.089, "b": 0.087, "c": 0.094}, "Te": {"a": 0.093, "b": 0.092, "c": 0.109}, "Se": {"a": 0.086, "b": 0.086, "c": 0.093}, "S": {"a": 0.1, "b": 0.099, "c": 0.094}}}, "structure": {"cell": {"a": 4.322, "b": 4.261, "c": 25.44}, "sites": [["La", "2a", 0, 0, 0], ["La", "2b", 0.5, 0, 0.3594], ["Te", "2a", 0, 0, 0.2528], ["Te", "2a", 0, 0, 0.6054], ["Te", "2b", 0.5, 0, 0.1054], ["Te", "2b", 0.5, 0, 0.7529], ["Se", "2a", 0, 0, 0.8829], ["S", "2b", 0.5, 0, 0.4749]], "relaxed_in": "r²SCAN+rVV10", "starting_structure": "a calculated one from the Open Quantum Materials Database"}, "ground_state": {"method": "r²SCAN+rVV10", "program": "dft", "energy_above_hull_meV_per_atom": 5, "magnetic_order": "none"}, "notes_on_the_results": {"notes": ["The zone's boundary is listed only where a wave doubles the cell. The softest mode there has 52% of its kinetic energy on Te and 34% on La, and moves the atoms mostly along a.", "The spectrum has no gap wider than 6 cm⁻¹.", "The displacements are rough, since they rest on long waves that slide layers, chains or molecules past one another."]}, "run_times": {"this_property": ["r²SCAN+rVV10 single point, 78 runs: from 29 s (8 atoms, 432 k-points) to 1.8 min (16 atoms, 480 k-points) on 16 vCPUs (AMD EPYC), summing to 71 min.", "phonopy, phonon spectrum and thermal properties from given force constants (8 atoms): 2 s on 4 vCPUs (AMD EPYC).", "phonopy, phonon density of states from given force constants (8 atoms): 1 s on 4 vCPUs (AMD EPYC).", "phonopy, phonon dispersion from given force constants (8 atoms): 2 s on 4 vCPUs (AMD EPYC).", "Together these used 19 vCPU-hours."]}}